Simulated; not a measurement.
{"formula": "La6Bi2Te3S", "space_group": "C2/m", "property": "band gap", "method": {"name": "HSE06, without phonons or spin–orbit coupling, but for the values that name the coupling", "program": "dft", "known_error": "In our tests HSE06 closed several narrow gaps, of up to 0.3 eV, and an optical one of 0.75 eV. A zero can also be false where the real crystal has a lower symmetry."}, "notes": ["The calculation keeps the crystal's symmetry, so it could miss a gap that needs orbitals or charges to order, or atoms to pair."], "values": {"band_gap_eV": 0.0, "band_gap_with_spin_orbit_eV": 0.0}, "structure": {"cell": {"a": 19.864, "b": 4.525, "c": 9.126, "beta": 103.62}, "sites": [["La", "4i", 0.1515, 0, 0.5756], ["La", "4i", 0.166, 0, 0.0841], ["La", "4i", 0.4976, 0, 0.7177], ["Bi", "4i", 0.3345, 0, 0.1667], ["Te", "2a", 0, 0, 0], ["Te", "4i", 0.3276, 0, 0.6619], ["S", "2c", 0, 0, 0.5]], "relaxed_in": "r²SCAN+rVV10", "starting_structure": "a calculated one from the Alexandria database"}, "ground_state": {"method": "r²SCAN+rVV10", "program": "dft", "energy_above_hull_meV_per_atom": 33, "band_gap_eV": 0.0, "band_gap_with_spin_orbit_eV": 0.0, "magnetic_order": "none"}, "notes_on_the_results": {"notes": ["When HSE06 is made self-consistent with spin–orbit coupling, there is still no gap."]}, "run_times": {"this_property": ["HSE06 single point with band energies (12 atoms, 36 k-points, bands at 7 k-points): 55 s on 16 vCPUs (AMD EPYC).", "r²SCAN+SOC single point with band energies (12 atoms, 80 k-points, with a search for the band edges over many further k-points): 1.8 min on 16 vCPUs (Intel Xeon).", "HSE06+SOC single point with band energies (12 atoms, 36 k-points, bands at 3 k-points): 3.9 min on 32 vCPUs (Intel Xeon).", "r²SCAN single point (12 atoms, 24 k-points): 11 s on 4 vCPUs (Intel Xeon).", "r²SCAN single point (12 atoms, 240 k-points): 18 s on 16 vCPUs (AMD EPYC).", "r²SCAN single point with band energies (12 atoms, 135 k-points, bands at 196 k-points): 23 s on 16 vCPUs (AMD EPYC).", "Together these used 3.0 vCPU-hours."]}}